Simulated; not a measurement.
{"material": "Be(0001) on Si₃N₄(10−10) (β-silicon nitride structure)", "family": "metal films on ceramics with which they would react", "design": {"metal": "Be(0001)", "substrate": "Si3N4(10-10)"}, "interface": "Be(0001) on Si₃N₄(10−10) (β-silicon nitride structure)", "metal_structure": "hcp", "model": "A clean film on a clean face, at 0 K. It is strained to a common cell with at least six of its atoms to a layer, and never to a smaller one or a multiple of that, even where the two lattices match, so it usually meets the face at many different sites. The work of adhesion is the work to part them, or twice the metal's surface energy if that is less. The contact angle follows from it by the Young–Dupré equation.", "method": "r²SCAN+rVV10 with PAW at 450 eV, in the DFT code. The learned potential PET-MAD searched for the face's reconstruction and the film's placing, and DFT relaxed the lowest that it found, with the ceramic's lower half held and the film's outer layers rigid. There is no dipole correction. Each material's crystal and surface energy, and an insulator's band edges, were calculated once beforehand, and aren't among this design's timed runs.", "check_against_measurements": {"summary": "This method failed its check. On 45 pairs that would react, changes in the work of adhesion were 1.3 J/m² from those of liquid drops, mostly read at second hand, where 0.45 was allowed and predicting none gives 0.94. Under half of the large changes had the right sign. The drops' works were divided by 0.78, for temperature. A real drop lies on the products of its reaction, while this film lies on the unreacted crystal. The angle was not scored, and the height and any barrier are unchecked.", "properties": {}}, "caution": "Some of these results are doubtful; see the notes after them.", "work_of_adhesion_J_per_m2": 1.9, "work_to_part_J_per_m2": 1.9, "work_to_part_before_sides_relax_J_per_m2": 4.19, "work_to_part_by_PET_MAD_J_per_m2": 0.74, "given_back_as_sides_relax_J_per_m2": {"film": 1.39, "ceramic": 0.9}, "contact_angle_degrees": 93, "metal_surface_energy_J_per_m2": 1.99, "ceramic_surface_energy_mean_of_both_faces_J_per_m2": 2.86, "first_layer_above_highest_ceramic_atom_angstrom": 2.03, "first_layer_to_nearest_ceramic_atom": {"Be–Si": {"least_angstrom": 2.32, "mean_angstrom": 2.9, "film_atoms": 10, "film_atoms_near_the_least": 2, "near_means_within_angstrom": 0.35}, "Be–N": {"least_angstrom": 1.54, "mean_angstrom": 2.83, "film_atoms": 10, "film_atoms_near_the_least": 2, "near_means_within_angstrom": 0.35}}, "in_the_top_angstrom_of_a_cell_of_the_bare_face": "3 N and 3 Si", "area_angstrom2": 44.1, "film_principal_strains": [0.0388, -0.04], "angle_as_laid_between_film_shortest_in_plane_bond_and_face_shortest_repeat_degrees": 20.5, "k_mesh": [5, 4, 1], "electron_barrier_with_HSE06_edges_eV": 3.84, "ceramic_HSE06_gap_on_its_mesh_eV": 5.77, "barrier_range_over_the_middle_atoms_eV": 0.92, "barrier_definition": "The bulk's HSE06 conduction edge, lined up on the electrostatic potential at the slab's middle atoms, less the slab's r²SCAN+rVV10 Fermi level. The range is the span of those atoms' line-ups. That span is between single sites of a thin, relaxed slab, and isn't the mean's error. In 173 test designs the innermost atoms alone moved the mean by at most about 0.25 eV.", "bulk_HSE06_and_r2SCAN_edges_seconds_on_16_CPUs": 40, "structure_relaxed_by_PET_MAD": {"cell_angstrom": [[0.0, -5.808, 0.0], [7.595, -2.904, 0.0], [0.0, 0.0, 30.29]], "elements": ["Si", "Si", "N", "N", "N", "N", "N", "N", "Si", "Si", "Si", "Si", "N", "N", "N", "N", "Si", "Si", "Si", "Si", "N", "N", "N", "N", "N", "N", "Si", "Si", "Si", "Si", "N", "N", "N", "N", "N", "N", "Si", "Si", "Si", "Si", "N", "N", "N", "N", "Si", "Si", "Si", "Si", "N", "N", "N", "N", "N", "N", "Si", "Si", "Be", "Be", "Be", "Be", "Be", "Be", "Be", "Be", "Be", "Be", "Be", "Be", "Be", "Be", "Be", "Be", "Be", "Be", "Be", "Be", "Be", "Be", "Be", "Be", "Be", "Be", "Be", "Be", "Be", "Be", "Be", "Be", "Be", "Be", "Be", "Be", "Be", "Be", "Be", "Be"], "positions_angstrom": [[0.698, -5.082, 6.013], [0.698, -2.178, 6.013], [4.242, -3.631, 5.623], [4.242, -6.535, 5.623], [1.372, -3.63, 5.5], [1.372, -0.726, 5.5], [6.648, -5.082, 6.26], [6.648, -7.986, 6.26], [5.643, -3.63, 6.452], [5.643, -6.534, 6.452], [2.881, -3.63, 6.474], [2.881, -6.534, 6.474], [2.332, -5.082, 7.446], [2.332, -2.178, 7.446], [5.246, -3.63, 8.165], [5.246, -6.534, 8.165], [5.169, -5.082, 9.063], [5.169, -2.178, 9.063], [2.176, -5.082, 9.233], [2.176, -2.178, 9.233], [1.316, -3.63, 9.655], [1.316, -0.726, 9.655], [6.558, -5.082, 10.09], [6.558, -7.986, 10.09], [3.72, -5.082, 10.01], [3.72, -2.178, 10.01], [7.383, -3.63, 10.495], [7.383, -6.534, 10.495], [3.947, -5.086, 11.725], [3.951, -2.18, 11.729], [-0.007, -0.728, 12.198], [0.029, -3.629, 12.236], [4.766, -3.638, 12.198], [4.781, -6.532, 12.164], [2.408, -5.091, 12.52], [2.41, -2.172, 12.518], [1.593, -3.631, 12.967], [1.536, -0.728, 12.946], [6.182, -3.635, 13.214], [6.175, -6.54, 13.192], [6.15, -5.107, 14.145], [6.092, -7.975, 14.118], [1.545, -3.63, 14.777], [1.196, -0.726, 14.631], [1.049, -5.157, 15.694], [1.087, -2.106, 15.653], [5.804, -5.103, 15.861], [5.822, -7.97, 15.855], [4.85, -3.636, 16.062], [4.909, -6.534, 16.252], [2.553, -5.139, 16.594], [2.556, -2.134, 16.589], [7.319, -5.041, 16.642], [7.29, -7.992, 16.604], [3.166, -3.642, 16.112], [3.424, -6.54, 17.142], [7.389, -10.645, 18.239], [6.728, -8.544, 19.229], [5.96, -6.5, 19.4], [5.232, -10.261, 19.364], [9.772, -10.853, 19.278], [9.01, -8.851, 19.396], [8.232, -12.619, 19.381], [12.063, -11.165, 19.382], [11.296, -9.131, 19.412], [10.494, -12.876, 19.412], [8.575, -11.334, 21.208], [7.8, -9.305, 21.202], [7.043, -7.274, 21.171], [6.314, -11.037, 21.184], [10.846, -11.623, 21.194], [10.058, -9.611, 21.192], [9.316, -7.567, 21.199], [5.542, -9.017, 21.198], [12.363, -9.895, 21.201], [11.619, -13.658, 21.178], [7.498, -10.58, 23.005], [6.738, -8.547, 23.005], [5.979, -6.514, 23.005], [5.219, -10.289, 23.005], [9.776, -10.87, 23.005], [9.017, -8.837, 23.005], [8.257, -12.613, 23.005], [12.055, -11.161, 23.005], [11.295, -9.128, 23.005], [10.536, -12.903, 23.005], [8.51, -11.354, 24.79], [7.751, -9.321, 24.79], [6.992, -7.288, 24.79], [6.232, -11.064, 24.79], [10.789, -11.645, 24.79], [10.03, -9.612, 24.79], [9.27, -7.579, 24.79], [5.472, -9.031, 24.79], [12.308, -9.902, 24.79], [11.549, -13.677, 24.79]]}, "structure_relaxed_by_DFT": {"cell_angstrom": [[0.0, -5.808, 0.0], [7.595, -2.904, 0.0], [0.0, 0.0, 30.29]], "elements": ["Si", "Si", "N", "N", "N", "N", "N", "N", "Si", "Si", "Si", "Si", "N", "N", "N", "N", "Si", "Si", "Si", "Si", "N", "N", "N", "N", "N", "N", "Si", "Si", "Si", "Si", "N", "N", "N", "N", "N", "N", "Si", "Si", "Si", "Si", "N", "N", "N", "N", "Si", "Si", "Si", "Si", "N", "N", "N", "N", "N", "N", "Si", "Si", "Be", "Be", "Be", "Be", "Be", "Be", "Be", "Be", "Be", "Be", "Be", "Be", "Be", "Be", "Be", "Be", "Be", "Be", "Be", "Be", "Be", "Be", "Be", "Be", "Be", "Be", "Be", "Be", "Be", "Be", "Be", "Be", "Be", "Be", "Be", "Be", "Be", "Be", "Be", "Be"], "positions_angstrom": [[0.698, -5.082, 6.013], [0.698, -2.178, 6.013], [4.242, -3.631, 5.623], [4.242, -6.535, 5.623], [1.372, -3.63, 5.5], [1.372, -0.726, 5.5], [6.648, -5.082, 6.26], [6.648, -7.986, 6.26], [5.643, -3.63, 6.452], [5.643, -6.534, 6.452], [2.881, -3.63, 6.474], [2.881, -6.534, 6.474], [2.332, -5.082, 7.446], [2.332, -2.178, 7.446], [5.246, -3.63, 8.165], [5.246, -6.534, 8.165], [5.169, -5.082, 9.063], [5.169, -2.178, 9.063], [2.176, -5.082, 9.233], [2.176, -2.178, 9.233], [1.316, -3.63, 9.655], [1.316, -0.726, 9.655], [6.558, -5.082, 10.09], [6.558, -7.986, 10.09], [3.72, -5.082, 10.01], [3.72, -2.178, 10.01], [7.383, -3.63, 10.495], [7.383, -6.534, 10.495], [3.955, -5.083, 11.73], [3.958, -2.18, 11.73], [-0.0, -0.728, 12.21], [-0.002, -3.63, 12.211], [4.782, -3.633, 12.198], [4.781, -6.534, 12.199], [2.39, -5.083, 12.446], [2.391, -2.181, 12.44], [1.566, -3.63, 12.918], [1.569, -0.73, 12.914], [6.188, -3.634, 13.225], [6.187, -6.534, 13.227], [6.151, -5.082, 14.177], [6.139, -7.989, 14.165], [1.393, -3.627, 14.633], [1.403, -0.736, 14.627], [1.331, -5.089, 15.572], [1.329, -2.178, 15.597], [5.999, -5.083, 15.916], [5.983, -7.99, 15.896], [5.136, -3.632, 16.357], [5.126, -6.536, 16.335], [2.765, -5.081, 16.567], [2.762, -2.18, 16.608], [7.56, -5.075, 16.614], [7.547, -8.014, 16.566], [3.576, -3.635, 17.104], [3.57, -6.527, 17.094], [7.637, -11.097, 18.168], [7.751, -7.831, 18.086], [6.451, -6.522, 19.457], [5.655, -10.294, 19.349], [10.286, -10.712, 19.283], [9.644, -8.626, 19.34], [8.757, -12.521, 19.493], [12.484, -11.081, 19.385], [11.792, -9.047, 19.357], [11.07, -12.727, 19.389], [9.076, -11.168, 21.169], [8.333, -9.132, 21.134], [7.567, -7.102, 21.254], [6.837, -10.898, 21.114], [11.326, -11.487, 21.19], [10.566, -9.484, 21.182], [9.821, -7.423, 21.187], [6.074, -8.864, 21.067], [12.856, -9.75, 21.176], [12.087, -13.515, 21.171], [8.009, -10.435, 22.981], [7.25, -8.402, 22.981], [6.49, -6.369, 22.981], [5.73, -10.145, 22.981], [10.288, -10.726, 22.981], [9.528, -8.693, 22.981], [8.768, -12.468, 22.981], [12.566, -11.016, 22.981], [11.806, -8.983, 22.981], [11.047, -12.758, 22.981], [9.022, -11.21, 24.766], [8.262, -9.177, 24.766], [7.503, -7.144, 24.766], [6.743, -10.919, 24.766], [11.3, -11.5, 24.766], [10.541, -9.467, 24.766], [9.781, -7.434, 24.766], [5.984, -8.886, 24.766], [12.819, -9.757, 24.766], [12.06, -13.533, 24.766]]}, "notes_on_the_results": {"warnings": ["The first layer has been pulled out of shape. For 2 of its 10 Be, the nearest atom of the film's other layers is 3.06 to 3.26 Å away, against 2.19 Å as it was laid. Parting the film just behind that layer wasn't calculated.", "The ceramic's top, from which the height is taken, is at its highest Si, and 0.41 Å above the bare face's. Of the atoms in its outer 1 Å, 2 of 6 Si have risen by 0.55 to 1.00 Å, 2 of 6 N have risen by 0.22 to 0.32 Å, 2 of 6 Si have sunk by 0.12 to 0.15 Å and 1 of 6 N has sunk by 0.13 Å. The rest have kept their heights within 0.1 Å.", "By PET-MAD's energies of known phases, these two would react, by 0.25 eV an atom. This is their contact before any new phase has grown."]}, "run_times": ["search of a film's placings with PET-MAD (96 atoms): 277 s on 16 vCPUs (Intel Xeon).", "r²SCAN+rVV10 relaxation of a slab, 5 runs (40 to 96 atoms): 54 to 2,053 s each on 16 vCPUs (Intel Xeon).", "r²SCAN+rVV10 levels of a slab (96 atoms): 32 s on 16 vCPUs (AMD EPYC)."]}